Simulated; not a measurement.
{"series": "on several surfaces: SiH₂(NEt₂)₂ binds at X–H and loses H as H₂", "what_changes": "the surface", "about": "These values are gathered from the members' own records, and the series may have further members that aren't given here. A pair of members is compared in the methods that have both. The methods disagree on it if two put it in opposite orders, each by more than any stated margin, and it's otherwise too close to tell if one is within that margin. Signs are counted likewise. A percentage is null where the mean size is within the margin. Agreement between methods doesn't show that they're right.", "quantities": [{"quantity": "the barrier from the lowest earlier minimum on the surface to the saddle, in eV", "methods_and_checks": ["Plane-wave PAW DFT on slabs in VASP 6.6.1, with no zero-point terms. A learned potential proposed the structures, r²SCAN+rVV10 converged them, and any other method is a single point on those. This sort of step missed our check against measurements. Against 4 measured apparent activation energies, of silanes with silica's OH and of water with Al–CH₃, with zero-point terms added, r²SCAN+rVV10 was off by 0.27 eV on average (31% of their mean size), and too low in 2. On the same structures the error was 0.26 eV (30%) in HSE06-D3(BJ), 0.28 eV (33%) in rev-vdW-DF2, 0.48 eV (56%) in RPBE. Of 5 differences over 0.3 eV between those cases, r²SCAN+rVV10 had the right sign in 3, and was off by 0.45 eV (55%) on average. One reference was measured in supercritical CO₂, and one is our slope through two measured rates. No barrier of a metal precursor, or on a nitride, was checked. As a rough test of energies, one molecule's ligand exchanges in r²SCAN+rVV10 released this share of a whole cycle's measured heat, which includes the film's condensation: 72% for Al₂O₃. These checks, and any counts of repeated searches, are from calculations in our DFT code, another code. On our DFT code's structures for 81 cases, VASP's barriers and energies differed from that code's by a mean 0.016 eV in r²SCAN+rVV10 (1.4% of their mean size), by 0.009 eV or less in HSE06-D3(BJ) and RPBE (under 1%), and by 0.031 eV in rev-vdW-DF2 (3%). In the 38 quickest of 64 cases that were repeated whole, r²SCAN+rVV10's values differed by a median 0.013 eV (1%). But three of those searches ended with another path or site, and had values up to fourfold, or 1.5 eV, apart. RPBE has no dispersion term, so can put a state that dispersion binds, as it does a large adsorbed molecule, far too high. The methods' agreement is therefore also counted without it. A value “on a cluster” is a hybrid's on the slab, corrected to the named method on a cluster that is cut from it, and so isn't independent of that hybrid's."], "members": [{"member": "amorphous SiO₂ with 4.1 OH per nm²", "note": "It lies at whichever site of one amorphous patch its own search chose, so a difference from another member can be that of their sites.", "r²SCAN+rVV10": 1.41, "HSE06-D3(BJ)": 1.46, "rev-vdW-DF2": 1.37, "RPBE": 1.5, "ωB97M-V on a cluster": 1.54}, {"member": "α-cristobalite SiO₂(101) with 4.9 single silanols per nm²", "r²SCAN+rVV10": 1.4, "HSE06-D3(BJ)": 1.47, "rev-vdW-DF2": 1.4, "RPBE": 1.47, "ωB97M-V on a cluster": 1.54}, {"member": "β-Si₃N₄(0001) with 6.0 NH₂ and 6.0 NH per nm²", "r²SCAN+rVV10": 1.42, "HSE06-D3(BJ)": 1.39, "rev-vdW-DF2": 1.4, "RPBE": 1.74, "ωB97M-V on a cluster": 1.52}], "agreement": {"margin": 0.03, "all methods but RPBE and ωB97M-V on a cluster": {"on_each_member's_sign": {"agree": 3, "disagree": 0}, "on_each_pair's_order": {"agree": 0, "disagree": 0, "too_close_to_tell": 3}}, "all methods": {"on_each_member's_sign": {"agree": 3, "disagree": 0}, "on_each_pair's_order": {"agree": 0, "disagree": 2, "too_close_to_tell": 1}}, "HSE06-D3(BJ) against r²SCAN+rVV10": {"on_each_member's_sign": {"agree": 3, "disagree": 0}, "on_each_pair's_order": {"agree": 0, "disagree": 0, "too_close_to_tell": 3}, "mean_difference": 0.03, "mean_absolute_difference_as_percent_of_the_mean_size": 3.5, "mean_absolute_difference_in_changes_between_members_as_percent_of_their_mean_size": null}, "rev-vdW-DF2 against r²SCAN+rVV10": {"on_each_member's_sign": {"agree": 3, "disagree": 0}, "on_each_pair's_order": {"agree": 0, "disagree": 0, "too_close_to_tell": 3}, "mean_difference": -0.02, "mean_absolute_difference_as_percent_of_the_mean_size": 1.4, "mean_absolute_difference_in_changes_between_members_as_percent_of_their_mean_size": null}, "RPBE against r²SCAN+rVV10": {"on_each_member's_sign": {"agree": 3, "disagree": 0}, "on_each_pair's_order": {"agree": 0, "disagree": 0, "too_close_to_tell": 3}, "mean_difference": 0.16, "mean_absolute_difference_as_percent_of_the_mean_size": 11.3, "mean_absolute_difference_in_changes_between_members_as_percent_of_their_mean_size": null}, "ωB97M-V on a cluster against r²SCAN+rVV10": {"on_each_member's_sign": {"agree": 3, "disagree": 0}, "on_each_pair's_order": {"agree": 0, "disagree": 0, "too_close_to_tell": 3}, "mean_difference": 0.123, "mean_absolute_difference_as_percent_of_the_mean_size": 8.7, "mean_absolute_difference_in_changes_between_members_as_percent_of_their_mean_size": null}}}, {"quantity": "the largest rise on the whole way from the reactants to the products, any desorption included, in eV", "methods_and_checks": ["Plane-wave PAW DFT on slabs in VASP 6.6.1, with no zero-point terms. A learned potential proposed the structures, r²SCAN+rVV10 converged them, and any other method is a single point on those. This sort of step missed our check against measurements. Against 4 measured apparent activation energies, of silanes with silica's OH and of water with Al–CH₃, with zero-point terms added, r²SCAN+rVV10 was off by 0.27 eV on average (31% of their mean size), and too low in 2. On the same structures the error was 0.26 eV (30%) in HSE06-D3(BJ), 0.28 eV (33%) in rev-vdW-DF2, 0.48 eV (56%) in RPBE. Of 5 differences over 0.3 eV between those cases, r²SCAN+rVV10 had the right sign in 3, and was off by 0.45 eV (55%) on average. One reference was measured in supercritical CO₂, and one is our slope through two measured rates. No barrier of a metal precursor, or on a nitride, was checked. As a rough test of energies, one molecule's ligand exchanges in r²SCAN+rVV10 released this share of a whole cycle's measured heat, which includes the film's condensation: 72% for Al₂O₃. These checks, and any counts of repeated searches, are from calculations in our DFT code, another code. On our DFT code's structures for 81 cases, VASP's barriers and energies differed from that code's by a mean 0.016 eV in r²SCAN+rVV10 (1.4% of their mean size), by 0.009 eV or less in HSE06-D3(BJ) and RPBE (under 1%), and by 0.031 eV in rev-vdW-DF2 (3%). In the 38 quickest of 64 cases that were repeated whole, r²SCAN+rVV10's values differed by a median 0.013 eV (1%). But three of those searches ended with another path or site, and had values up to fourfold, or 1.5 eV, apart. RPBE has no dispersion term, so can put a state that dispersion binds, as it does a large adsorbed molecule, far too high. The methods' agreement is therefore also counted without it. A value “on a cluster” is a hybrid's on the slab, corrected to the named method on a cluster that is cut from it, and so isn't independent of that hybrid's."], "members": [{"member": "amorphous SiO₂ with 4.1 OH per nm²", "note": "It lies at whichever site of one amorphous patch its own search chose, so a difference from another member can be that of their sites.", "r²SCAN+rVV10": 1.41, "HSE06-D3(BJ)": 1.46, "rev-vdW-DF2": 1.37, "RPBE": 1.73, "ωB97M-V on a cluster": 1.54}, {"member": "α-cristobalite SiO₂(101) with 4.9 single silanols per nm²", "r²SCAN+rVV10": 1.4, "HSE06-D3(BJ)": 1.47, "rev-vdW-DF2": 1.4, "RPBE": 1.68, "ωB97M-V on a cluster": 1.54}, {"member": "β-Si₃N₄(0001) with 6.0 NH₂ and 6.0 NH per nm²", "r²SCAN+rVV10": 1.42, "HSE06-D3(BJ)": 1.39, "rev-vdW-DF2": 1.4, "RPBE": 2.3, "ωB97M-V on a cluster": 1.52}], "agreement": {"margin": 0.03, "all methods but RPBE and ωB97M-V on a cluster": {"on_each_member's_sign": {"agree": 3, "disagree": 0}, "on_each_pair's_order": {"agree": 0, "disagree": 0, "too_close_to_tell": 3}}, "all methods": {"on_each_member's_sign": {"agree": 3, "disagree": 0}, "on_each_pair's_order": {"agree": 0, "disagree": 2, "too_close_to_tell": 1}}, "HSE06-D3(BJ) against r²SCAN+rVV10": {"on_each_member's_sign": {"agree": 3, "disagree": 0}, "on_each_pair's_order": {"agree": 0, "disagree": 0, "too_close_to_tell": 3}, "mean_difference": 0.03, "mean_absolute_difference_as_percent_of_the_mean_size": 3.5, "mean_absolute_difference_in_changes_between_members_as_percent_of_their_mean_size": null}, "rev-vdW-DF2 against r²SCAN+rVV10": {"on_each_member's_sign": {"agree": 3, "disagree": 0}, "on_each_pair's_order": {"agree": 0, "disagree": 0, "too_close_to_tell": 3}, "mean_difference": -0.02, "mean_absolute_difference_as_percent_of_the_mean_size": 1.4, "mean_absolute_difference_in_changes_between_members_as_percent_of_their_mean_size": null}, "RPBE against r²SCAN+rVV10": {"on_each_member's_sign": {"agree": 3, "disagree": 0}, "on_each_pair's_order": {"agree": 0, "disagree": 0, "too_close_to_tell": 3}, "mean_difference": 0.493, "mean_absolute_difference_as_percent_of_the_mean_size": 35.0, "mean_absolute_difference_in_changes_between_members_as_percent_of_their_mean_size": null}, "ωB97M-V on a cluster against r²SCAN+rVV10": {"on_each_member's_sign": {"agree": 3, "disagree": 0}, "on_each_pair's_order": {"agree": 0, "disagree": 0, "too_close_to_tell": 3}, "mean_difference": 0.123, "mean_absolute_difference_as_percent_of_the_mean_size": 8.7, "mean_absolute_difference_in_changes_between_members_as_percent_of_their_mean_size": null}}}, {"quantity": "the saddle's energy from the gas, in eV", "methods_and_checks": ["Plane-wave PAW DFT on slabs in VASP 6.6.1, with no zero-point terms. A learned potential proposed the structures, r²SCAN+rVV10 converged them, and any other method is a single point on those. This sort of step missed our check against measurements. Against 4 measured apparent activation energies, of silanes with silica's OH and of water with Al–CH₃, with zero-point terms added, r²SCAN+rVV10 was off by 0.27 eV on average (31% of their mean size), and too low in 2. On the same structures the error was 0.26 eV (30%) in HSE06-D3(BJ), 0.28 eV (33%) in rev-vdW-DF2, 0.48 eV (56%) in RPBE. Of 5 differences over 0.3 eV between those cases, r²SCAN+rVV10 had the right sign in 3, and was off by 0.45 eV (55%) on average. One reference was measured in supercritical CO₂, and one is our slope through two measured rates. No barrier of a metal precursor, or on a nitride, was checked. As a rough test of energies, one molecule's ligand exchanges in r²SCAN+rVV10 released this share of a whole cycle's measured heat, which includes the film's condensation: 72% for Al₂O₃. These checks, and any counts of repeated searches, are from calculations in our DFT code, another code. On our DFT code's structures for 81 cases, VASP's barriers and energies differed from that code's by a mean 0.016 eV in r²SCAN+rVV10 (1.4% of their mean size), by 0.009 eV or less in HSE06-D3(BJ) and RPBE (under 1%), and by 0.031 eV in rev-vdW-DF2 (3%). In the 38 quickest of 64 cases that were repeated whole, r²SCAN+rVV10's values differed by a median 0.013 eV (1%). But three of those searches ended with another path or site, and had values up to fourfold, or 1.5 eV, apart. RPBE has no dispersion term, so can put a state that dispersion binds, as it does a large adsorbed molecule, far too high. The methods' agreement is therefore also counted without it. A value “on a cluster” is a hybrid's on the slab, corrected to the named method on a cluster that is cut from it, and so isn't independent of that hybrid's."], "members": [{"member": "amorphous SiO₂ with 4.1 OH per nm²", "note": "It lies at whichever site of one amorphous patch its own search chose, so a difference from another member can be that of their sites.", "r²SCAN+rVV10": 0.19, "HSE06-D3(BJ)": 0.18, "rev-vdW-DF2": 0.18, "RPBE": 1.73, "ωB97M-V on a cluster": 0.24}, {"member": "α-cristobalite SiO₂(101) with 4.9 single silanols per nm²", "r²SCAN+rVV10": 0.38, "HSE06-D3(BJ)": 0.4, "rev-vdW-DF2": 0.44, "RPBE": 1.68, "ωB97M-V on a cluster": 0.46}, {"member": "β-Si₃N₄(0001) with 6.0 NH₂ and 6.0 NH per nm²", "r²SCAN+rVV10": 0.7, "HSE06-D3(BJ)": 0.63, "rev-vdW-DF2": 0.78, "RPBE": 2.3, "ωB97M-V on a cluster": 0.77}], "agreement": {"margin": 0.03, "all methods but RPBE and ωB97M-V on a cluster": {"on_each_member's_sign": {"agree": 3, "disagree": 0}, "on_each_pair's_order": {"agree": 3, "disagree": 0}}, "all methods": {"on_each_member's_sign": {"agree": 3, "disagree": 0}, "on_each_pair's_order": {"agree": 2, "disagree": 1}}, "HSE06-D3(BJ) against r²SCAN+rVV10": {"on_each_member's_sign": {"agree": 3, "disagree": 0}, "on_each_pair's_order": {"agree": 3, "disagree": 0}, "mean_difference": -0.02, "mean_absolute_difference_as_percent_of_the_mean_size": 7.9, "mean_absolute_difference_in_changes_between_members_as_percent_of_their_mean_size": 17.6}, "rev-vdW-DF2 against r²SCAN+rVV10": {"on_each_member's_sign": {"agree": 3, "disagree": 0}, "on_each_pair's_order": {"agree": 3, "disagree": 0}, "mean_difference": 0.0433, "mean_absolute_difference_as_percent_of_the_mean_size": 11.8, "mean_absolute_difference_in_changes_between_members_as_percent_of_their_mean_size": 17.6}, "RPBE against r²SCAN+rVV10": {"on_each_member's_sign": {"agree": 3, "disagree": 0}, "on_each_pair's_order": {"agree": 2, "disagree": 1}, "mean_difference": 1.48, "mean_absolute_difference_as_percent_of_the_mean_size": 349.6, "mean_absolute_difference_in_changes_between_members_as_percent_of_their_mean_size": 58.8}, "ωB97M-V on a cluster against r²SCAN+rVV10": {"on_each_member's_sign": {"agree": 3, "disagree": 0}, "on_each_pair's_order": {"agree": 3, "disagree": 0}, "mean_difference": 0.0667, "mean_absolute_difference_as_percent_of_the_mean_size": 15.7, "mean_absolute_difference_in_changes_between_members_as_percent_of_their_mean_size": 5.9}}}, {"quantity": "the adsorption energy, in eV", "methods_and_checks": ["Plane-wave PAW DFT on slabs in VASP 6.6.1, with no zero-point terms. A learned potential proposed the structures, r²SCAN+rVV10 converged them, and any other method is a single point on those. This sort of step missed our check against measurements. Against 4 measured apparent activation energies, of silanes with silica's OH and of water with Al–CH₃, with zero-point terms added, r²SCAN+rVV10 was off by 0.27 eV on average (31% of their mean size), and too low in 2. On the same structures the error was 0.26 eV (30%) in HSE06-D3(BJ), 0.28 eV (33%) in rev-vdW-DF2, 0.48 eV (56%) in RPBE. Of 5 differences over 0.3 eV between those cases, r²SCAN+rVV10 had the right sign in 3, and was off by 0.45 eV (55%) on average. One reference was measured in supercritical CO₂, and one is our slope through two measured rates. No barrier of a metal precursor, or on a nitride, was checked. As a rough test of energies, one molecule's ligand exchanges in r²SCAN+rVV10 released this share of a whole cycle's measured heat, which includes the film's condensation: 72% for Al₂O₃. These checks, and any counts of repeated searches, are from calculations in our DFT code, another code. On our DFT code's structures for 81 cases, VASP's barriers and energies differed from that code's by a mean 0.016 eV in r²SCAN+rVV10 (1.4% of their mean size), by 0.009 eV or less in HSE06-D3(BJ) and RPBE (under 1%), and by 0.031 eV in rev-vdW-DF2 (3%). In the 38 quickest of 64 cases that were repeated whole, r²SCAN+rVV10's values differed by a median 0.013 eV (1%). But three of those searches ended with another path or site, and had values up to fourfold, or 1.5 eV, apart. RPBE has no dispersion term, so can put a state that dispersion binds, as it does a large adsorbed molecule, far too high. The methods' agreement is therefore also counted without it. A value “on a cluster” is a hybrid's on the slab, corrected to the named method on a cluster that is cut from it, and so isn't independent of that hybrid's."], "members": [{"member": "amorphous SiO₂ with 4.1 OH per nm²", "note": "It lies at whichever site of one amorphous patch its own search chose, so a difference from another member can be that of their sites.", "r²SCAN+rVV10": -1.21, "HSE06-D3(BJ)": -1.28, "rev-vdW-DF2": -1.18, "RPBE": 0.23, "ωB97M-V on a cluster": -1.29}, {"member": "α-cristobalite SiO₂(101) with 4.9 single silanols per nm²", "r²SCAN+rVV10": -1.01, "HSE06-D3(BJ)": -1.07, "rev-vdW-DF2": -0.96, "RPBE": 0.21, "ωB97M-V on a cluster": -1.08}, {"member": "β-Si₃N₄(0001) with 6.0 NH₂ and 6.0 NH per nm²", "r²SCAN+rVV10": -0.72, "HSE06-D3(BJ)": -0.77, "rev-vdW-DF2": -0.62, "RPBE": 0.56, "ωB97M-V on a cluster": -0.74}], "agreement": {"margin": 0.03, "all methods but RPBE and ωB97M-V on a cluster": {"on_each_member's_sign": {"agree": 3, "disagree": 0}, "on_each_pair's_order": {"agree": 3, "disagree": 0}}, "all methods": {"on_each_member's_sign": {"agree": 0, "disagree": 3}, "on_each_pair's_order": {"agree": 2, "disagree": 0, "too_close_to_tell": 1}}, "HSE06-D3(BJ) against r²SCAN+rVV10": {"on_each_member's_sign": {"agree": 3, "disagree": 0}, "on_each_pair's_order": {"agree": 3, "disagree": 0}, "mean_difference": -0.06, "mean_absolute_difference_as_percent_of_the_mean_size": 6.1, "mean_absolute_difference_in_changes_between_members_as_percent_of_their_mean_size": 4.1}, "rev-vdW-DF2 against r²SCAN+rVV10": {"on_each_member's_sign": {"agree": 3, "disagree": 0}, "on_each_pair's_order": {"agree": 3, "disagree": 0}, "mean_difference": 0.06, "mean_absolute_difference_as_percent_of_the_mean_size": 6.1, "mean_absolute_difference_in_changes_between_members_as_percent_of_their_mean_size": 14.3}, "RPBE against r²SCAN+rVV10": {"on_each_member's_sign": {"agree": 0, "disagree": 3}, "on_each_pair's_order": {"agree": 2, "disagree": 0, "too_close_to_tell": 1}, "mean_difference": 1.31, "mean_absolute_difference_as_percent_of_the_mean_size": 134.0, "mean_absolute_difference_in_changes_between_members_as_percent_of_their_mean_size": 44.9}, "ωB97M-V on a cluster against r²SCAN+rVV10": {"on_each_member's_sign": {"agree": 3, "disagree": 0}, "on_each_pair's_order": {"agree": 3, "disagree": 0}, "mean_difference": -0.0567, "mean_absolute_difference_as_percent_of_the_mean_size": 5.8, "mean_absolute_difference_in_changes_between_members_as_percent_of_their_mean_size": 12.2}}}, {"quantity": "the reaction energy, in eV", "methods_and_checks": ["Plane-wave PAW DFT on slabs in VASP 6.6.1, with no zero-point terms. A learned potential proposed the structures, r²SCAN+rVV10 converged them, and any other method is a single point on those. This sort of step missed our check against measurements. Against 4 measured apparent activation energies, of silanes with silica's OH and of water with Al–CH₃, with zero-point terms added, r²SCAN+rVV10 was off by 0.27 eV on average (31% of their mean size), and too low in 2. On the same structures the error was 0.26 eV (30%) in HSE06-D3(BJ), 0.28 eV (33%) in rev-vdW-DF2, 0.48 eV (56%) in RPBE. Of 5 differences over 0.3 eV between those cases, r²SCAN+rVV10 had the right sign in 3, and was off by 0.45 eV (55%) on average. One reference was measured in supercritical CO₂, and one is our slope through two measured rates. No barrier of a metal precursor, or on a nitride, was checked. As a rough test of energies, one molecule's ligand exchanges in r²SCAN+rVV10 released this share of a whole cycle's measured heat, which includes the film's condensation: 72% for Al₂O₃. These checks, and any counts of repeated searches, are from calculations in our DFT code, another code. On our DFT code's structures for 81 cases, VASP's barriers and energies differed from that code's by a mean 0.016 eV in r²SCAN+rVV10 (1.4% of their mean size), by 0.009 eV or less in HSE06-D3(BJ) and RPBE (under 1%), and by 0.031 eV in rev-vdW-DF2 (3%). In the 38 quickest of 64 cases that were repeated whole, r²SCAN+rVV10's values differed by a median 0.013 eV (1%). But three of those searches ended with another path or site, and had values up to fourfold, or 1.5 eV, apart. RPBE has no dispersion term, so can put a state that dispersion binds, as it does a large adsorbed molecule, far too high. The methods' agreement is therefore also counted without it. A value “on a cluster” is a hybrid's on the slab, corrected to the named method on a cluster that is cut from it, and so isn't independent of that hybrid's."], "members": [{"member": "amorphous SiO₂ with 4.1 OH per nm²", "note": "It lies at whichever site of one amorphous patch its own search chose, so a difference from another member can be that of their sites.", "r²SCAN+rVV10": -2.07, "HSE06-D3(BJ)": -2.0, "rev-vdW-DF2": -1.98, "RPBE": -0.65}, {"member": "α-cristobalite SiO₂(101) with 4.9 single silanols per nm²", "note": "In RPBE another of its products lies lower.", "r²SCAN+rVV10": -1.96, "HSE06-D3(BJ)": -1.9, "rev-vdW-DF2": -1.83, "RPBE": -0.41}, {"member": "β-Si₃N₄(0001) with 6.0 NH₂ and 6.0 NH per nm²", "r²SCAN+rVV10": -1.18, "HSE06-D3(BJ)": -1.2, "rev-vdW-DF2": -1.07, "RPBE": 0.29}], "agreement": {"margin": 0.03, "all methods but RPBE": {"on_each_member's_sign": {"agree": 3, "disagree": 0}, "on_each_pair's_order": {"agree": 3, "disagree": 0}}, "all methods": {"on_each_member's_sign": {"agree": 2, "disagree": 1}, "on_each_pair's_order": {"agree": 3, "disagree": 0}}, "HSE06-D3(BJ) against r²SCAN+rVV10": {"on_each_member's_sign": {"agree": 3, "disagree": 0}, "on_each_pair's_order": {"agree": 3, "disagree": 0}, "mean_difference": 0.0367, "mean_absolute_difference_as_percent_of_the_mean_size": 2.9, "mean_absolute_difference_in_changes_between_members_as_percent_of_their_mean_size": 10.1}, "rev-vdW-DF2 against r²SCAN+rVV10": {"on_each_member's_sign": {"agree": 3, "disagree": 0}, "on_each_pair's_order": {"agree": 3, "disagree": 0}, "mean_difference": 0.11, "mean_absolute_difference_as_percent_of_the_mean_size": 6.3, "mean_absolute_difference_in_changes_between_members_as_percent_of_their_mean_size": 4.5}, "RPBE against r²SCAN+rVV10": {"on_each_member's_sign": {"agree": 2, "disagree": 1}, "on_each_pair's_order": {"agree": 3, "disagree": 0}, "mean_difference": 1.48, "mean_absolute_difference_as_percent_of_the_mean_size": 85.2, "mean_absolute_difference_in_changes_between_members_as_percent_of_their_mean_size": 14.6}}}]}